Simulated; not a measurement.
{"property": "hyperfine couplings of a paramagnetic defect, as ESR and ENDOR would see them", "host": "3C-SiC", "formula": "SiC", "defect": "a vacancy of C next to an interstitial H", "symbol": "v_C–H_i", "charge": 0, "spin_S": "1/2", "method": "Every coupling is calculated by DFT, and not measured, in the plane-wave PAW program VASP 6.6.1 (a patched build), with the tensors as in Szász, Hornos, Marsman and Gali (Phys. Rev. B 88, 075202). Each is under its method's name: the screened hybrid HSE06; DD-PBE0, an unscreened hybrid with a share of 1/ε∞ = 0.153 of exact exchange (with ε∞ from r²SCAN in our DFT code); the meta-GGA r²SCAN; or the GGA PBEsol. With less exact exchange a trapped carrier tends to spread further. The cell has 216 sites, on r²SCAN's lattice from our DFT code, with the Γ point alone, a cutoff of 400 eV and the PAW files C, H and Si_GW. The starting structure and the spin came from an earlier search over sites, shapes and spins, in r²SCAN and HSE06 in our DFT code. HSE06 relaxed it at that spin, aiming at forces under 0.05 eV/Å. Each method was then made self-consistent at that one structure and spin, from HSE06's orbitals. The contact term includes VASP's perturbative term for the core's polarisation at C, which VASP finds with a GGA's potential in every method. It leaves out the frozen core's polarisation at Si. The calculation is scalar-relativistic, with no spin–orbit coupling, and so has no g shift and no orbital term. It has no vibrations either. Nuclear spins, moments and abundances are from EasySpin's table, after Stone (IAEA INDC(NDS)-0658 and 0650).", "lab_check": "For nuclei other than transition-metal guests' own, the method passed its check against 73 measured couplings of 45 centres: HSE06's median error in a coupling's size was 7%, with 65 within 30%. DD-PBE0's was 7%, r²SCAN's 10% and PBEsol's 19%. HSE06's median error in 16 measured quadrupole couplings' sizes was 8%, and 58 of 71 centres had the point group of their source's model. Signs weren't checked, and many of the measured values were read from abstracts or from others' tables. Another 8 measured centres have no finished calculation.", "known_error": "In tests in HSE06 on a few centres, the largest coupling of the atom with the most spin changed by up to 7% in a cell twice as large (5 centres, in SiC, AlN, Si₃N₄ and HfO₂), by up to 3% with a higher cutoff and finer grids (9 centres), and by under 1% when relaxed further (10). In the first two of those tests, weaker couplings changed by up to 11% and 6%. All of those were at the Γ point. For five more centres in smaller cells of InGaZnO₄, In₂O₃ and ZnO, three of them at a mean-value point, the higher cutoff and finer grids changed none by over 4%. In narrower gaps the spin reaches further, and the errors are larger: for Se⁺ in Si, in PBEsol, 512 sites on a mesh changed the nearest Si's coupling by about 20%, and a weaker one by over a factor of two. Each PAW file was tested on a few small radicals or free ions, against all-electron X2C in PySCF in the same functional, with the coupling's operator by our own code. Each isotope below has VASP's error in a for the worst test with s-like spin, and for the worst with pure p or d spin, whose a comes from polarisation alone, where there was such a test. Those errors are percentages of the all-electron HSE06 value, and a positive one lies on the side away from zero. With p or d spin, much of r²SCAN's and PBEsol's difference from HSE06 in a is this error in the core's treatment, so b and the atoms' spins compare the functionals more fairly. The field gradients weren't tested in that way. Quadrupole couplings of B, Zn, Ga, Ge and In may be somewhat off. Searching 61 defects again, with three times the random moves, found a lower state at 7 of their 183 stable charges (4%).", "definitions": "Couplings are for H = S·A·I, with the state's whole spin S, and include the sign of the isotope's magnetic moment. The isotropic part a is the contact term. The axial part b is half of the dipolar principal value of largest size, so an axial tensor has a + 2b along its axis and a − b across it. At g = 2, 28.0 MHz splits a line by 1 mT. Vzz is the electric field gradient's principal value of largest size, and η is |Vxx − Vyy|/|Vzz|. In the methods other than HSE06, b and Vzz are from the principal values whose axes lie nearest to HSE06's. An atom's spin is the net spin, in electrons, of all the space that is nearer to it than to any other atom, so a vacancy's is shared among its neighbours. The parts by angular momentum are those within its PAW sphere, which misses much of a diffuse orbital and can take in some of a neighbour's. Places are in Å from the defect's middle. They and the axes are in the Cartesian frame of the primitive cell below. A small v is a vacancy.", "notes": ["In PBEsol most of the spin has spread or moved to other atoms than HSE06's, as when the level falls in a band, so the values there aren't of the same state.", "No mesh was run in this host to show the one k-point's error. In most centres in 4H-SiC a mesh moves some shell's coupling by over a tenth in PBEsol, so some here are probably as rough."], "structure_in_HSE06": {"in_words": "One H lies between the sites, with 2 Si at 1.63 to 1.66 Å. A 4-fold site of C is empty, 0.92 Å from the H.", "atoms_as_element_x_y_z_spin": ["H -0.01 0.46 0.01 0.16", "Si -1.14 0.75 1.14 0.20", "Si 1.15 0.73 -1.15 0.20", "Si -0.96 -1.65 -0.97 0.04", "Si 0.97 -1.65 0.96 0.04", "C -2.21 1.77 0.00 0.02", "C 0.00 1.77 2.21 0.02", "C 2.21 1.77 -0.01 0.02", "C 0.01 1.77 -2.21 0.02"]}, "spin_on_all_atoms_by_element": {"HSE06": {"C": 0.26, "H": 0.16, "Si": 0.58}, "DD-PBE0": {"C": 0.27, "H": 0.15, "Si": 0.58}, "r²SCAN": {"C": 0.27, "H": 0.15, "Si": 0.58}, "PBEsol": {"C": 0.25, "H": 0.01, "Si": 0.74}}, "isotopes": {"¹H": {"I": "1/2", "γ/2π_MHz/T": 42.577, "natural_abundance_percent": 99.9885, "tests_on_radicals": {"with s-like spin": {"all_electron_a_in_HSE06_MHz": 1440, "VASP's_error_percent": {"HSE06": 0, "r²SCAN": 1, "PBEsol": 0}}}}, "²⁹Si": {"I": "1/2", "γ/2π_MHz/T": -8.465, "natural_abundance_percent": 4.6832, "tests_on_radicals": {"with s-like spin": {"all_electron_a_in_HSE06_MHz": -416, "VASP's_error_percent": {"HSE06": 1, "r²SCAN": -5, "PBEsol": 2}}, "with pure p spin": {"all_electron_a_in_HSE06_MHz": -145, "VASP's_error_percent": {"HSE06": 3, "r²SCAN": -15, "PBEsol": 8}}, "VASP's_error_in_b_in_HSE06_percent": -1}}, "¹³C": {"I": "1/2", "γ/2π_MHz/T": 10.708, "natural_abundance_percent": 1.07, "tests_on_radicals": {"with s-like spin": {"all_electron_a_in_HSE06_MHz": 288, "VASP's_error_percent": {"HSE06": 1, "r²SCAN": 9, "PBEsol": 5}}, "with pure p spin": {"all_electron_a_in_HSE06_MHz": 83.2, "VASP's_error_percent": {"HSE06": 5, "r²SCAN": 40, "PBEsol": 19}}, "VASP's_error_in_b_in_HSE06_percent": 3}}}, "about_the_shells": "No symmetry was imposed on the runs. The approximate point group has those of the crystal's operations that keep the nearby atoms within 0.07 Å (0.2 Å in a flexible network, if its bonds match), and the main spins and their couplings within 15%, in HSE06 or on a mesh if one was run. Spins and tensors are averaged over it, since the supercell and its k-point often have less symmetry than the defect. Where they split like nuclei by more than that, the group found is too low. A shell is the nuclei of one element that lie about as far from the defect's middle and whose principal values match within about 5% of the largest, by symmetry or by chance. Its values are their mean, and its place, neighbours and axis are those of one of them. Only the defect's own atoms, those with the most spin and the most strongly coupled are given, and none that lies nearly as close to the defect's image in the next cell. The values are for one frozen structure, whose spin can be gathered on fewer atoms than ESR finds. A real centre that hops or tunnels between like distortions shows their average, and one on another of the host's sites may differ.", "approximate_point_group": "C2v", "shells": [{"nucleus": "¹H", "count": 1, "role": "the defect's own", "place_Å": "-0.01 0.46 0.01", "from_the_nearest_atom_with_the_most_spin_Å": 1.63, "neighbours": "2 Si at 1.63 to 1.66 Å", "spin_on_each_atom": {"HSE06": 0.159, "DD-PBE0": 0.155, "r²SCAN": 0.151, "PBEsol": 0.01}, "spin_in_its_sphere_in_HSE06": {"s": -0.017, "p": 0.012}, "isotropic_a_MHz": {"DD-PBE0": -62.6, "r²SCAN": -75.2}, "axial_b_MHz": {"HSE06": 23.3, "DD-PBE0": 22.2, "r²SCAN": 23.2, "PBEsol": 0.23}, "principal_values_in_HSE06_MHz": [-95.6, -95.0, -25.3], "axis_of_b_in_HSE06": "0.71 0.00 -0.71"}, {"nucleus": "²⁹Si", "count": 2, "role": "the one with the most spin in HSE06", "place_Å": "-1.14 0.75 1.14", "neighbours": "1 H at 1.63 Å and 3 C at 1.87 to 1.89 Å", "spin_on_each_atom": {"HSE06": 0.203, "DD-PBE0": 0.198, "r²SCAN": 0.203, "PBEsol": 0.012}, "spin_in_its_sphere_in_HSE06": {"s": 0.032, "p": 0.107, "d": 0.004}, "isotropic_a_MHz": {"DD-PBE0": -262, "r²SCAN": -288}, "axial_b_MHz": {"HSE06": -35.9, "DD-PBE0": -34.8, "r²SCAN": -35.1, "PBEsol": -0.98}, "principal_values_in_HSE06_MHz": [-348, -242, -240], "axis_of_b_in_HSE06": "-0.57 0.59 0.57"}, {"nucleus": "¹³C", "count": 2, "place_Å": "-2.17 -0.45 2.17", "from_the_nearest_atom_with_the_most_spin_Å": 1.89, "neighbours": "4 Si at 1.89 Å", "spin_on_each_atom": {"HSE06": 0.051, "DD-PBE0": 0.051, "r²SCAN": 0.049, "PBEsol": 0.005}, "spin_in_its_sphere_in_HSE06": {"s": 0.004, "p": 0.022}, "isotropic_a_MHz": {"DD-PBE0": 25.4, "r²SCAN": 31.1}, "core's_part_of_a_in_HSE06_MHz": -4.21, "axial_b_MHz": {"HSE06": 4.61, "DD-PBE0": 4.61, "r²SCAN": 4.62, "PBEsol": 0.01}, "principal_values_in_HSE06_MHz": [35.7, 22.0, 21.7], "axis_of_b_in_HSE06": "0.70 0.09 -0.70"}, {"nucleus": "²⁹Si", "count": 2, "place_Å": "-3.27 0.64 3.27", "from_the_nearest_atom_with_the_most_spin_Å": 3.01, "neighbours": "4 C at 1.89 Å", "spin_on_each_atom": {"HSE06": 0.017, "DD-PBE0": 0.017, "r²SCAN": 0.017, "PBEsol": 0.009}, "spin_in_its_sphere_in_HSE06": {"s": 0.003, "p": 0.005, "d": 0.003}, "isotropic_a_MHz": {"DD-PBE0": -21.4, "r²SCAN": -22.7}, "axial_b_MHz": {"HSE06": -2.19, "DD-PBE0": -2.16, "r²SCAN": -2.27, "PBEsol": -0.61}, "principal_values_in_HSE06_MHz": [-25.8, -19.6, -18.9], "axis_of_b_in_HSE06": "-0.44 0.78 0.44"}, {"nucleus": "²⁹Si", "count": 4, "place_Å": "-1.09 2.84 3.28", "from_the_nearest_atom_with_the_most_spin_Å": 3.0, "neighbours": "4 C at 1.87 to 1.89 Å", "spin_on_each_atom": {"HSE06": 0.009, "DD-PBE0": 0.01, "r²SCAN": 0.009, "PBEsol": 0.007}, "spin_in_its_sphere_in_HSE06": {"s": 0.002, "p": 0.003, "d": 0.002}, "isotropic_a_MHz": {"DD-PBE0": -14.8, "r²SCAN": -15.1, "PBEsol": -0.09}, "axial_b_MHz": {"HSE06": -1.24, "DD-PBE0": -1.23, "r²SCAN": -1.26, "PBEsol": 0.13}, "principal_values_in_HSE06_MHz": [-17.2, -13.6, -13.3], "axis_of_b_in_HSE06": "0.76 -0.44 -0.48"}, {"nucleus": "¹³C", "count": 4, "place_Å": "0.00 1.77 2.21", "from_the_nearest_atom_with_the_most_spin_Å": 1.87, "neighbours": "4 Si at 1.87 to 1.89 Å", "spin_on_each_atom": {"HSE06": 0.018, "DD-PBE0": 0.018, "r²SCAN": 0.017, "PBEsol": 0.003}, "spin_in_its_sphere_in_HSE06": {"s": 0.001, "p": 0.007}, "isotropic_a_MHz": {"DD-PBE0": 7.45, "r²SCAN": 9.24}, "core's_part_of_a_in_HSE06_MHz": -1.38, "axial_b_MHz": {"HSE06": 2.07, "DD-PBE0": 2.09, "r²SCAN": 2.11, "PBEsol": 0.09}, "principal_values_in_HSE06_MHz": [11.9, 5.76, 5.67], "axis_of_b_in_HSE06": "-0.30 0.69 0.66"}, {"nucleus": "²⁹Si", "count": 2, "place_Å": "0.97 -1.65 0.96", "from_the_nearest_atom_with_the_most_spin_Å": 3.18, "neighbours": "3 C at 1.88 to 1.97 Å", "spin_on_each_atom": {"HSE06": 0.036, "DD-PBE0": 0.036, "r²SCAN": 0.034, "PBEsol": 0.016}, "spin_in_its_sphere_in_HSE06": {"s": -0.001, "p": -0.001, "d": 0.007}, "isotropic_a_MHz": {"DD-PBE0": 8.61, "r²SCAN": 7.39, "PBEsol": -0.3}, "axial_b_MHz": {"HSE06": 1.15, "DD-PBE0": 1.11, "r²SCAN": 1.11, "PBEsol": -1.14}, "principal_values_in_HSE06_MHz": [11.2, 8.12, 7.35], "axis_of_b_in_HSE06": "0.69 0.22 0.69"}, {"nucleus": "¹³C", "count": 2, "place_Å": "4.37 -0.46 -4.37", "from_the_nearest_atom_with_the_most_spin_Å": 4.7, "neighbours": "4 Si at 1.88 to 1.89 Å", "spin_on_each_atom": {"HSE06": 0.012, "DD-PBE0": 0.012, "r²SCAN": 0.012, "PBEsol": 0.002}, "spin_in_its_sphere_in_HSE06": {"s": 0.001, "p": 0.006}, "isotropic_a_MHz": {"DD-PBE0": 7.86, "r²SCAN": 9.01}, "core's_part_of_a_in_HSE06_MHz": -1.18, "axial_b_MHz": {"HSE06": 1.23, "DD-PBE0": 1.26, "r²SCAN": 1.29, "PBEsol": 0.0}, "principal_values_in_HSE06_MHz": [10.4, 6.73, 6.69], "axis_of_b_in_HSE06": "-0.69 0.22 0.69"}], "agreement_between_methods": {"about": "Each is against HSE06. The overlap is 1 − Σ|s − s′|/Σ(|s| + |s′|) over all atoms, and is 1 where their spins are the same. The counts and the mean are over the shells above that have a principal value of 5 MHz or more in HSE06, and the mean is of the changes' sizes, in the principal value whose axis lies nearest to that of HSE06's largest.", "DD-PBE0": {"overlap_of_the_atoms'_spins": 0.98, "shells_with_the_same_sign_of_a": "8 of 8", "same_strongest_shell": true, "mean_change_in_the_largest_principal_value_percent": 3}, "r²SCAN": {"overlap_of_the_atoms'_spins": 0.98, "shells_with_the_same_sign_of_a": "8 of 8", "same_strongest_shell": true, "mean_change_in_the_largest_principal_value_percent": 8}, "PBEsol": {"overlap_of_the_atoms'_spins": 0.2, "shells_with_the_same_sign_of_a": "6 of 8", "same_strongest_shell": false, "mean_change_in_the_largest_principal_value_percent": 89}}, "host_crystal": {"space_group": "F-43m", "primitive_cell_Å": ["2.1783 -2.1783 0.0000", "-2.1783 0.0000 -2.1783", "2.1783 2.1783 0.0000"], "supercell_matrix": [[-3, 0, 3], [-3, 0, -3], [-3, -6, -3]], "nearest_image_Å": 13.1}, "run_times": ["a rough start in PBEsol or PBEsol+U, an HSE06 relaxation, and the couplings in HSE06 and then in the three other methods, in VASP (216 atoms): 5,296 s on 16 vCPUs (AMD EPYC)."]}